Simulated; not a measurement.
{"formula": "TbBS3", "space_group": "Pna2_1", "property": "Bader charges", "method": {"name": "r²SCAN, with Bader's analysis of the density", "program": "our DFT code", "known_error": "In our tests on ten compounds of lanthanides with 4f in the core, our DFT code's charge on the lanthanide was 0.03 to 0.08 e higher than VASP's, and no other element's differed by more."}, "notes": ["A Bader charge is not an oxidation state: in a salt it's usually smaller, and in an alloy it also counts how the atoms share the space.", "Our own script averages the atoms' charges, and gives any maximum of the density on a bond between two like atoms of a non-metal or metalloid to those atoms.", "The remaining notes are on the crystal's structure and ground state.", "Tb is calculated as trivalent, with its 4f electrons held in the core, so their moment and levels are left out. Its PAW file is pslibrary's, regenerated with an added f projector that was set by agreement with VASP.", "The gap in r²SCAN is usually too narrow, but the 4f levels that are left out, above all Pr's and Tb's, can really lie inside a wide gap, and make the real one narrower still."], "structure": {"cell": {"a": 7.192, "b": 6.145, "c": 8.729}, "sites": [["Tb", "4a", 0.1213, 0.0535, 0], ["B", "4a", 0.1419, 0.6022, 0.1679], ["S", "4a", 0.0088, 0.373, 0.5041], ["S", "4a", 0.1746, 0.8274, 0.3014], ["S", "4a", 0.2079, 0.8656, 0.6955]], "relaxed_in": "r²SCAN", "starting_structure": "a measured one from the Crystallography Open Database"}, "values": {"mean_charges_e": {"Tb": 2.0, "B": 1.78, "S": -1.26}, "mean_basin_volumes_Å3": {"Tb": 16.0, "B": 3.9, "S": 25.5}}, "ground_state": {"method": "r²SCAN", "program": "our DFT code", "energy_above_hull_meV_per_atom": 15, "magnetic_order_without_4f_moments": "none"}, "run_times": {"this_property": ["Our DFT code, r²SCAN single point with Bader charges (20 atoms, 120 k-points): 44 s on 4 vCPUs (AMD EPYC)."]}}